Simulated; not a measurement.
{"formula": "Rb2AgBr3", "space_group": "Pnma", "property": "spin–orbit splittings at the band edges", "method": {"name": "r²SCAN with spin–orbit coupling", "program": "dft", "known_error": "In our tests on 11 semiconductors with no atom heavier than tellurium, r²SCAN's split-off energies were typically 5% under the measured ones (in Carrier and Wei, arXiv:cond-mat/0403409), while its gaps are usually too narrow, and its spin splittings have had only one test against measurement (Sakano et al., arXiv:1205.3005)."}, "notes": ["The bands, and so the gap, were made self-consistent with spin–orbit coupling, with no atom moved.", "The crystal has an inversion, which with time reversal keeps every level twofold, so no band's spins are split.", "The remaining notes are on the crystal's structure and ground state.", "r²SCAN+rVV10 puts Cu's and Ag's filled d levels too high, so such a compound's gap is typically 1 to 2 eV too narrow, and can close."], "values": {"r²SCAN_gap_without_the_coupling_eV": 3.25, "r²SCAN_gap_with_the_coupling_eV": 3.19, "valence_top_at": "Γ", "conduction_bottom_at": "Γ", "valence_spin_splitting_meV": 0, "valence_spin_splitting_coefficient_α_eV_Å": 0, "conduction_spin_splitting_meV": 0, "conduction_spin_splitting_coefficient_α_eV_Å": 0}, "structure": {"cell": {"a": 9.474, "b": 4.627, "c": 18.512}, "sites": [["Rb", "4c", 0.073, 0.25, 0.2116], ["Rb", "4c", 0.248, 0.25, 0.9591], ["Ag", "4c", 0.1281, 0.25, 0.6348], ["Br", "4c", 0.0036, 0.25, 0.4009], ["Br", "4c", 0.1936, 0.25, 0.7767], ["Br", "4c", 0.3846, 0.25, 0.5722]], "relaxed_in": "r²SCAN+rVV10", "starting_structure": "a calculated one from the Materials Project"}, "ground_state": {"method": "r²SCAN+rVV10", "program": "dft", "energy_above_hull_meV_per_atom": 0, "magnetic_order": "none"}, "notes_on_the_results": {"notes": ["Without the coupling, neither edge is a threefold level that lies clear of the other bands, so no split-off energy is given."]}, "run_times": {"this_property": ["r²SCAN single point (24 atoms, 12 k-points): 19 s on 4 vCPUs (AMD EPYC).", "r²SCAN single point (24 atoms, 60 k-points): 19 s on 16 vCPUs (AMD EPYC).", "r²SCAN single point with band energies, 2 runs (24 atoms, 12 k-points): 13 s (bands at 33 k-points) and 16 s (bands at 12 k-points) on 16 vCPUs (AMD EPYC).", "r²SCAN single point with band energies (24 atoms, 12 k-points, bands at 8 k-points): 29 s on 4 vCPUs (AMD EPYC).", "r²SCAN+SOC single point with band energies (24 atoms, 12 k-points, with a search for the band edges over many further k-points): 38 s on 16 vCPUs (AMD EPYC).", "Together these used 26 vCPU-minutes."]}}